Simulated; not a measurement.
{"formula": "MgAgSb", "space_group": "I-4c2", "property": "point defect", "of": {"defect": "Mg vacancy"}, "method": {"name": "r²SCAN supercell at one k-point, searched from several starting structures in PBEsol, corrected for its size, and set against HSE06's band edges", "program": "VASP 6.6.1, with our DFT code for the band edges and the permittivity, and pydefect 0.10.1 for the correction"}, "notes": ["Charges from +2 to −2 were calculated, in a supercell of 96 atoms whose images lie 13.0 Å apart. There, at one mean-value k-point, away from Γ, VASP relaxed 25 defect structures with PBEsol, and then, with r²SCAN, the best at each charge that the defect held. A relaxation stops, often at its first step in the second functional, once it is predicted to gain under 4 meV more in the first or 8 meV in the second, and that gain is counted. One that runs out of steps may have up to 50 meV left. The size correction (after Kumagai and Oba) uses a static permittivity of 31 to 32 by axis.", "At a charge of 0 or above, the vacancy's holes can bond the anions around it in many ways. So further starting structures brought those anions together, or moved one towards the empty site. The most promising new structures, if any, were also relaxed in r²SCAN, and count where it finds them clearly lower. A still lower one isn't ruled out."], "caution": "Some of these results are doubtful; see the notes after them.", "structure": {"cell": {"a": 9.221, "c": 12.653}, "sites": [["Mg", "16i", 0.0276, 0.2809, 0.1133], ["Ag", "4a", 0, 0, 0.25], ["Ag", "4b", 0, 0, 0], ["Ag", "8e", 0.2801, 0.2801, 0.25], ["Sb", "16i", 0.0267, 0.2661, 0.3832]], "relaxed_in": "r²SCAN", "starting_structure": "a measured one from the Crystallography Open Database"}, "values": {"host_band_gap_eV": 0.3, "stable_charges": [0, -1, -2], "transition_levels": [{"charges": "0/-1", "above_valence_band_eV": 0.0, "below_conduction_band_eV": 0.29, "kind": "shallow acceptor"}, {"charges": "-1/-2", "above_valence_band_eV": 0.01, "below_conduction_band_eV": 0.28, "kind": "shallow acceptor"}], "formation_energy_with_fermi_level_at_valence_band_top_eV": {"0": 0.69, "-1": 0.7, "-2": 0.71}, "formation_energy_with_fermi_level_in_mid_gap_eV": 0.41, "growth_for_these_energies": {"favours_the_defect": "most", "chemical_potentials_from_elements_at_0_K_eV": {"Mg": -0.86}, "in_equilibrium_with": ["the phases into which the crystal would decompose, in its place", "elemental Sb", "solid Mg₃Sb₂ from the Materials Project"]}}, "ground_state": {"method": "r²SCAN", "program": "our DFT code", "energy_above_hull_meV_per_atom": 23, "magnetic_order": "none"}, "notes_on_the_results": {"notes": ["Aligned by the mean electrostatic potential, HSE06's valence-band top lies 0.17 eV below r²SCAN's, and its conduction-band bottom 0.10 eV below r²SCAN's, whose gap is 0.22 eV with the supercell's settings. These values leave out spin–orbit coupling, which hardly changes the ground state's gap. Unless it is said below, a deep level stays put while those edges move, so its depth changes by that edge's shift.", "The level (0/−1) is shallow: no deeper state of its hole was found by a search that began in PBEsol, and a hydrogen-like model with a calculated band mass of 0.26 free-electron masses binds it by under 0.01 eV. The level (−1/−2) is shallow: no deeper state of its hole was found by a search that began in PBEsol, and a hydrogen-like model with a calculated band mass of 0.26 free-electron masses binds it by roughly 0.014 eV.", "At a charge of −2, its 4 nearest Ag (at first 2.90 to 3.12 Å away) move about 0.05 Å inwards, and its 5 nearest Sb (at first 2.96 to 3.42 Å away) move by under 0.05 Å on average.", "These energies put the crystal 23 meV per atom above its competing phases of other formulas, which is within the functional's error, so it is taken as level with them, which narrows the chemical potentials' range or fixes them.", "With the Fermi level at the valence-band top, the formation energy is 2.10 eV at a charge of +2. By these runs that charge is never stable, and in a larger cell the defect may not keep it.", "Another form of this crystal is 3 meV per atom lower, so this one may be unstable to a distortion that this supercell can't hold.", "The remaining notes are on the crystal's structure and ground state.", "In r²SCAN, a gap as narrow as this crystal's is often half the real one, or less."], "on_the_method": {"known_error": "This sort of defect wasn't checked systematically, but donors' levels deeper than 0.1 eV were 0.4 eV from measured ones on average, and anion vacancies' 0.6 eV; formation energies were 0.5 eV off for Schottky and Frenkel pairs, nearly all in halides, and a like calculation of neutral oxygen vacancies was 0.8 eV off."}}, "run_times": {"this_property": ["Our DFT code, r²SCAN single point (24 atoms, 16 k-points): 24 s on 4 vCPUs (Intel Xeon).", "Our DFT code, HSE06 single point with band energies, 3 runs (24 atoms, 3×3×3 k-mesh): from 3.2 min (bands at 4 k-points) to 5.4 min (bands at 10 k-points) on 32 vCPUs (Intel Xeon), summing to 14 min.", "Our DFT code, r²SCAN single point with band energies (24 atoms, 75 k-points, bands at 4 k-points): 71 s on 4 vCPUs (Intel Xeon).", "Our DFT code, r²SCAN DFPT Γ-point phonons, permittivity and Born charges with their ground state (24 atoms, 75 k-points, 8×8×8 k-mesh for the density and further k-points of its own for the field's response): 21 min on 16 vCPUs (Intel Xeon).", "pydefect, finite-size charge corrections, 12 runs: 2 to 3 s each on 4 vCPUs (AMD EPYC), summing to 32 s.", "Its runs, timed or not, include those on the perfect crystal, and any on an element, but not those behind its hull of competing phases."]}}